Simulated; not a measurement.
{"layers_of": "SiF", "formula": "SiF", "series": "Only the coverage changes.", "face": "MnP-type RhSi(011)", "about": "Part of a network of reactions for the thermal atomic layer deposition of RhSi on itself. The slab was cut from the crystal at rev-vdW-DF2's lattice (a = 5.570, b = 3.107, c = 6.393 Å), and is 7.0 Å thick, with its lowest 50% of atoms held and Si outermost. In rev-vdW-DF2 it had the lowest surface energy of 38 endings of 9 low-index faces that aren't polar, each in its smallest cell, at chemical potentials midway between those of the film's equilibria with its two neighbouring solids. In rev-vdW-DF2's tests of this slab with Cl, CO and an adatom, a finer k-mesh than the energies' moved an energy of adsorption by up to 0.02 eV (1.2%), and more held layers by 0.05 eV (3.8%), where the percentages are of those energies' mean size. The film is taken to be this form of the crystal, though it may grow in another, or be amorphous.", "method": "Plane-wave PAW DFT in our DFT code. rev-vdW-DF2 made the structures and vibrations, from starts that learned potentials proposed, and r²SCAN+rVV10, optB88-vdW and RPBE are single points on those structures. optB88-vdW is close kin to rev-vdW-DF2, so their agreement shows little. RPBE has no dispersion, so it binds large fragments too weakly, to the slab and to each other. A star marks what is adsorbed. Energies are electronic, with no zero-point energy unless they say so. PET-MAD ran with D3 dispersion. The slab is Rh48Si48, with its lowest 48 atoms held, in a cell of 1.58 nm² by 25 Å, with a dipole correction. Its k-mesh is 2×2 shifted for structures and 2×2 shifted for energies, which are extrapolated from a Gaussian smearing of 0.2 eV. Each energy had a search for lower electronic states. rev-vdW-DF2's also tested for a magnet, and the other methods have spin only where it found one. Each layer is the lowest that was found with every copy whole and touching the slab, and with no atom of the slab over about 1.8 Å from its site. It has to repeat with the cell, so an order that doesn't fit is missed. Copies may not come within bonding distance, of about 1.25 single bonds, except by metal, Si or B atoms, or as bare P. Nothing here tests a layer against breaking up, or against a compound of the film.", "known_errors": ["Against 9 binding energies of H, O and small molecules on Ru, Rh and Ir, derived from measurements, the mean absolute error was 0.33 eV (29% of the mean size) in rev-vdW-DF2, 0.49 (43%) in r²SCAN+rVV10, 0.33 (29%) in optB88-vdW and 0.29 (25%) in RPBE. In rev-vdW-DF2, all of them were too strong. RPBE's error is mostly that of NH₃ and two alkanes, which it binds too weakly or not at all. In rev-vdW-DF2, 7 differences between them of over 0.2 eV (0.61 on average) were 25% off, and 100% had the right sign. So rev-vdW-DF2 missed our pass mark (0.2 eV and 25%, with differences under 50% off and 85% right in sign). Trends between faces are barely tested. No measured case had a halogen, a precursor or a large ligand, or was on Mo or a compound.", "Against the 7 densest layers seen in vacuum on Ru and Rh, the mean absolute error was 0.10 of a layer (17% of the mean size) in rev-vdW-DF2, 0.14 (23%) in r²SCAN+rVV10, 0.10 (17%) in optB88-vdW and 0.08 (14%) in RPBE. Ours end where one more molecule binds by under 30 kT, partly at assumed temperatures, and Cl's and Br's were 56% and 31% too dense in rev-vdW-DF2, though slow sticking may limit the measured ones. Against 2 measured falls of binding with coverage on Ru, the mean absolute error was 0.18 eV (41% of the mean size) in rev-vdW-DF2, 0.15 (34%) in r²SCAN+rVV10, 0.18 (40%) in optB88-vdW and 0.07 (16%) in RPBE. So rev-vdW-DF2 met our pass mark (20% in the layers, and 0.2 eV and 50% in the falls). No measured case was of a large ligand, or on Mo or a compound.", "For 42 random fragments and faces, a search twice as long from another seed differed by 0.010 eV a copy on average over 216 counts (4% of their mean change with coverage), and 0.24 at worst, where no atom of the slab had moved by over 0.8 Å. Where one had, it was 0.037 eV a copy on average over 69 counts (11% of their mean change with coverage), and 0.23 at worst.", "In 54 random cases with no spin in the narrower cells, VASP's r²SCAN+rVV10 gave the changes in a copy's mean energy with coverage within 0.011 eV of this program's on average (2.4% of their mean size), and 0.05 eV at worst."], "search": "At each count the learned potential PET-MAD began 80 to 112 relaxations, of ordered and random arrangements and of changes to the lowest. Another learned potential also ranked the lowest, with short anneals. DFT relaxed up to 4 of each count, and a lower one may exist.", "reaction": "HF(g) + SiH4(g) → SiF* + 2.5 H2(g)", "how_to_read": "A further copy's energy is the mean for those added since the row before. Structures have z from the clean slab's highest atom. Only the last listed copy vibrates, with everything else still, and it needn't be a typical one.", "clean_face_in_rev-vdW-DF2": {"sides_Å": [[13.22, 0.0], [-5.57, 11.98]], "repeats_of_its_smallest_cell": 4, "work_function_eV": 4.84, "highest_atoms_Å": "Si 11.71 0.80 -1.38; Si 7.02 3.80 -1.38; Si -2.37 9.79 -1.38; Si 2.32 6.80 -1.38; Si 4.75 9.46 -1.38; Si 5.62 0.48 -1.38; Si 9.45 6.47 -1.38; Si 0.93 3.47 -1.38; Rh 2.45 9.17 -0.78; Rh 3.32 0.18 -0.78; Rh 7.15 6.17 -0.78; Rh -1.38 3.18 -0.78; Rh 7.72 1.59 -0.78; Rh 3.02 4.59 -0.78; Rh 6.85 10.58 -0.78; Rh -1.67 7.58 -0.78; Rh 4.15 11.64 -0.54; Rh 5.02 2.65 -0.54; Rh 8.85 8.64 -0.54; Rh 0.33 5.65 -0.54; Rh 4.55 7.17 -0.54; Rh -0.15 10.17 -0.54; Rh 9.24 4.18 -0.54; Rh 0.72 1.18 -0.54; Si 9.94 1.96 0.00; Si 5.25 4.96 0.00; Si -4.14 10.95 0.00; Si 0.55 7.96 0.00; Si 1.85 11.34 0.00; Si 2.72 2.35 0.00; Si 6.54 8.35 0.00; Si -1.97 5.35 0.00"}, "layers": [{"copies": 1, "per_nm²": 0.6, "each_further_copy_eV": {"rev-vdW-DF2": -1.85, "r²SCAN+rVV10": -1.86, "optB88-vdW": -1.81, "signs": "agree"}, "in_rev-vdW-DF2": {"copies_by_their_bonds": {"Si to 3 Rh and 2 Si": 1}, "bonds_to_the_slab_Å": {"Si–Rh": "2.40 to 2.57", "Si–Si": "2.51 to 2.59"}, "mean_bader_charge_e": 0.35, "work_function_eV": 4.98, "largest_move_of_a_slab_atom_Å": 0.23, "the_last_copy's_wavenumbers_cm-1": "93 107 188 208 232 828", "structure_Å": "F -2.24 9.39 2.53; Si -2.24 9.46 0.92"}}, {"copies": 4, "per_nm²": 2.5, "each_further_copy_eV": {"rev-vdW-DF2": -2.2, "r²SCAN+rVV10": -2.26, "optB88-vdW": -2.15, "signs": "agree"}, "mean_of_all_copies_eV": {"rev-vdW-DF2": -2.11, "r²SCAN+rVV10": -2.16, "optB88-vdW": -2.06, "RPBE": -1.63}, "in_rev-vdW-DF2": {"copies_by_their_bonds": {"Si to 2 Rh and 1 Si": 4}, "bonds_to_the_slab_Å": {"Si–Rh": "2.35 to 2.40", "Si–Si": "2.73 to 2.81"}, "to_the_nearest_other_copy_Å": "2.39", "contacts_of_bonding_length_between_copies": {"Si–Si": 2}, "mean_bader_charge_e": 0.37, "work_function_eV": 5.23, "largest_move_of_a_slab_atom_Å": 0.28, "the_last_copy's_wavenumbers_cm-1": "99 129 236 243 336 844"}}, {"copies": 8, "per_nm²": 5.1, "each_further_copy_eV": {"rev-vdW-DF2": -1.93, "r²SCAN+rVV10": -1.95, "optB88-vdW": -1.9, "signs": "agree"}, "mean_of_all_copies_eV": {"rev-vdW-DF2": -2.02, "r²SCAN+rVV10": -2.06, "optB88-vdW": -1.98, "RPBE": -1.53}, "in_rev-vdW-DF2": {"copies_by_their_bonds": {"Si to 2 Rh and 1 Si": 8}, "bonds_to_the_slab_Å": {"Si–Rh": "2.36 to 2.43", "Si–Si": "2.40 to 2.84"}, "to_the_nearest_other_copy_Å": "2.39 to 3.24", "contacts_of_bonding_length_between_copies": {"Si–Si": 3}, "mean_bader_charge_e": 0.36, "work_function_eV": 5.59, "largest_move_of_a_slab_atom_Å": 0.43, "the_last_copy's_wavenumbers_cm-1": "94 129 220 238 328 844", "structure_Å": "F -2.48 7.99 2.60; Si -3.03 7.33 1.22; F -0.49 2.41 2.75; Si -0.81 1.75 1.31; F 3.28 8.40 2.75; Si 2.97 7.72 1.32; F 5.42 10.97 2.75; Si 5.67 11.64 1.30; F 1.56 4.95 2.72; Si 1.77 5.64 1.29; F 7.93 5.46 2.71; Si 7.66 4.76 1.28; F -1.50 11.73 2.62; Si -1.83 10.89 1.28; F 6.26 2.03 2.75; Si 6.52 2.66 1.29"}}, {"copies": 12, "per_nm²": 7.6, "each_further_copy_eV": {"rev-vdW-DF2": -1.4, "r²SCAN+rVV10": -1.54, "optB88-vdW": -1.37, "signs": "agree"}, "mean_of_all_copies_eV": {"rev-vdW-DF2": -1.82, "r²SCAN+rVV10": -1.88, "optB88-vdW": -1.78, "RPBE": -1.34}, "in_rev-vdW-DF2": {"copies_by_their_bonds": {"Si to 2 Rh and 1 Si": 6, "Si to 1 Rh and 1 Si": 4, "Si to 1 Rh and 2 Si": 1, "Si to 1 Si": 1}, "bonds_to_the_slab_Å": {"Si–Rh": "2.29 to 2.75", "Si–Si": "2.28 to 2.85"}, "to_the_nearest_other_copy_Å": "2.36 to 2.58", "contacts_of_bonding_length_between_copies": {"Si–Si": 10}, "mean_bader_charge_e": 0.23, "work_function_eV": 6.04, "largest_move_of_a_slab_atom_Å": 0.47, "the_last_copy_is_bonded": "Si to 1 Rh and 1 Si", "the_last_copy's_wavenumbers_cm-1": "113 122 178 244 366 820"}}, {"copies": 16, "per_nm²": 10.1, "each_further_copy_eV": {"rev-vdW-DF2": -1.0, "r²SCAN+rVV10": -1.11, "optB88-vdW": -1.01, "signs": "agree"}, "mean_of_all_copies_eV": {"rev-vdW-DF2": -1.61, "r²SCAN+rVV10": -1.69, "optB88-vdW": -1.59, "RPBE": -1.06}, "in_rev-vdW-DF2": {"copies_by_their_bonds": {"Si to 1 Rh and 1 Si": 5, "Si to 2 Rh and 1 Si": 3, "Si to 1 Si": 3, "Si to 1 Rh": 2, "Si to 2 Rh": 2, "Si to 1 Rh and 2 Si": 1}, "bonds_to_the_slab_Å": {"Si–Rh": "2.31 to 2.71", "Si–Si": "2.26 to 2.84"}, "to_the_nearest_other_copy_Å": "2.28 to 2.60", "contacts_of_bonding_length_between_copies": {"Si–Si": 15}, "mean_bader_charge_e": 0.18, "work_function_eV": 6.12, "largest_move_of_a_slab_atom_Å": 0.45, "the_last_copy_is_bonded": "Si to 1 Rh and 1 Si", "the_last_copy's_wavenumbers_cm-1": "111 132 200 259 378 834", "structure_Å": "F -0.18 8.85 3.03; Si -0.45 10.07 2.01; F 0.40 5.96 2.92; Si 1.23 5.91 1.54; F -2.54 12.49 2.78; Si -2.38 11.30 1.68; F 6.59 4.96 2.65; Si 7.74 5.63 1.72; F 0.34 0.17 3.50; Si -0.15 0.12 1.97; F 2.72 8.79 2.65; Si 2.72 8.03 1.24; F 0.51 3.31 2.30; Si -0.56 2.44 1.43; F 10.09 1.83 3.72; Si 10.45 2.57 2.34; F 2.02 11.85 3.75; Si 1.15 11.66 2.42; F 5.01 10.04 2.42; Si 5.55 11.04 1.27; F 7.40 2.61 2.25; Si 6.55 1.68 1.22; F 4.12 6.24 3.24; Si 3.57 5.65 1.83; F 4.63 2.78 3.26; Si 3.97 3.30 1.88; F -2.51 8.07 2.64; Si -3.07 7.45 1.26; F -2.83 5.45 3.73; Si -3.29 4.91 2.27; F 8.01 8.94 3.27; Si 7.73 7.93 2.04"}}], "denser_layers": "With 20 copies DFT's relaxations left no such layer: a copy broke up (3 starts). So the last row is where the search ended, and a real layer may saturate before or after it.", "whether_the_methods_agree_on_further_copies": {"margin_eV": 0.05, "on_each_member's_sign": {"agree": 5, "disagree": 0}, "on_each_pair's_order": {"agree": 9, "disagree": 1}}, "run_times": ["a search for a fragment's layers with the learned potential PET-MAD (144 atoms): 2,739 s on 16 vCPUs (AMD EPYC).", "anneals by molecular dynamics, and relaxations with a learned potential, and not DFT, 6 runs (98 to 136 atoms): 106 to 127 s each on one shared H100.", "relaxations with a learned potential, and not DFT, 6 runs (98 to 136 atoms): 1 to 2 s each on one shared H100.", "rev-vdW-DF2 relaxation of a slab in our DFT code, 24 runs (96 to 136 atoms): 34 to 402 s each on 16 vCPUs (AMD EPYC, Intel Xeon).", "rev-vdW-DF2 single point on a slab in our DFT code, with a search for lower electronic states, 7 runs (96 to 128 atoms): 30 to 439 s each on 16 vCPUs (AMD EPYC).", "r²SCAN+rVV10 single point on a slab in our DFT code, with a search for lower electronic states, 6 runs (96 to 128 atoms): 138 to 280 s each on 16 vCPUs (AMD EPYC).", "optB88-vdW single point on a slab in our DFT code, with a search for lower electronic states, 6 runs (96 to 128 atoms): 26 to 61 s each on 16 vCPUs (AMD EPYC).", "RPBE single point on a slab in our DFT code, with a search for lower electronic states, 6 runs (96 to 128 atoms): 19 to 47 s each on 16 vCPUs (AMD EPYC).", "rev-vdW-DF2 force constants of an adsorbate by finite differences in our DFT code, 5 runs (98 to 128 atoms): 255 to 392 s each on 16 vCPUs (AMD EPYC)."]}